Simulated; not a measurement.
{"formula": "TiFeRhSn", "space_group": "F-43m", "property": "Mössbauer parameters", "of": {"nucleus": "119Sn"}, "method": {"name": "r²SCAN", "program": "dft", "known_error": "In our tests its isomer shifts missed 27 measured ones by 0.12 mm/s on average, and its splittings were typically a quarter off, and too large for tin(II)."}, "notes": ["The parameters are for atoms at rest. Velocities are for the γ ray of 23.87 keV. The splitting has the sign of eQVzz, for the excited level's tabulated quadrupole moment Q of −132 mb (Stone, IAEA, INDC(NDS)-0833, 2021).", "The hyperfine field rests on the calculated magnetic order, leaves out its orbital and dipolar parts, and isn't given as a value. At Sb in Pd₂MnSb it was 15% too large (Phys. Rev. C 13, OSTI 7362589).", "The isomer shift is against CaSnO₃ or SnO₂, from the density at the nucleus by a straight line that is fitted to the measured shifts of 27 sites. How well it ranks similar crystals hasn't been tested.", "Spin–orbit coupling is left out, which can move the gradients at and beside Sn. In our tests it moved some heavy elements' by next to nothing, and Bi's in Bi₂Se₃ by over half.", "The gradients are those of the magnetic state, whose order, uneven filling of the orbitals or slight distortion can give a site a gradient or an asymmetry that the structure's symmetry forbids.", "The remaining notes are on the crystal's structure and ground state.", "r²SCAN puts the magnetic metals Cr, Fe and Co too low in energy beside many of their compounds, so one that has been made can seem unstable, most of all where that element is among its competing phases. r²SCAN puts grey tin, the reference for Sn, about 0.1 eV per atom too far below white tin, the metal (against the real difference in Mehl et al., arXiv:2010.07168). So a metal's formation energy can be about 0.1 eV too high for each Sn atom, as our fit to measured intermetallics also finds, with a wide scatter. That changes its energy above the hull only where elemental Sn is a competing phase.", "r²SCAN can give a metal moments that are too large, or that the real one lacks, and can choose the wrong order."], "caution": "The crystal's structure or ground state is in some doubt; see the notes after the results.", "values": {"sites": {"Sn": {"isomer_shift_mm_per_s": 1.22, "quadrupole_splitting_mm_per_s": -0.05, "Vzz_1e21_V_per_m2": 0.62, "asymmetry": 0, "Vzz_axis": "along ⟨100⟩", "contact_hyperfine_field_T": null}}}, "structure": {"cell": {"a": 6.221}, "sites": [["Ti", "4a", 0, 0, 0], ["Fe", "4c", 0.25, 0.25, 0.25], ["Rh", "4d", 0.75, 0.75, 0.75], ["Sn", "4b", 0.5, 0.5, 0.5]], "relaxed_in": "r²SCAN", "starting_structure": "a calculated one from the Open Quantum Materials Database"}, "ground_state": {"method": "r²SCAN", "program": "dft", "energy_above_hull_meV_per_atom": 45, "magnetic_order": "antiferromagnetic"}, "notes_on_the_results": {"notes": ["At Sn the calculation gives a contact hyperfine field of zero.", "By Löwdin's projections, Sn's valence shell holds 1.32 s and 3.23 p electrons, of which the p orbital along the axis of Vzz holds 1.08 electrons, and the two across it 1.08 each on average. These counts move charge from anions to cations, so they compare only between sites with like neighbours, and to about 0.03 electron. In our tests an imbalance of under 0.2 electron followed the gradient poorly. In a few test crystals an s electron was worth about +3.6 mm/s of shift, and a p electron −0.4.", "The structure's symmetry would allow no gradient at Sn, but the magnetic order, or a distortion too slight to be shown, breaks that symmetry.", "The remaining notes are on the crystal's structure and ground state.", "In its magnetic order, a distortion strains the crystal by up to 0.4%, which is averaged out in the structure that is given."]}, "run_times": {"this_property": ["r²SCAN single point with electric field gradients, 2 runs (8 atoms, spin-polarised): 31 s (1,536 k-points) and 43 s (3,042 k-points) on 16 vCPUs (AMD EPYC).", "r²SCAN single point (8 atoms, 720 k-points, spin-polarised): 64 s on 4 vCPUs (AMD EPYC).", "Together these used 24 vCPU-minutes."]}}